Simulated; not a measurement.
{"formula": "Y2ScAlO6", "space_group": "P2_1/c", "property": "band gap", "method": {"name": "HSE06, without phonons or spin–orbit coupling, but for the values that name the coupling", "program": "dft"}, "notes": ["Coordinates of k are in the reciprocal axes of the conventional cell."], "structure": {"cell": {"a": 5.293, "b": 5.548, "c": 9.266, "beta": 124.55}, "sites": [["Y", "4e", 0.2666, 0.062, 0.7498], ["Sc", "2a", 0, 0, 0], ["Al", "2d", 0.5, 0, 0.5], ["O", "4e", 0.1537, 0.039, 0.2617], ["O", "4e", 0.2624, 0.6884, 0.0544], ["O", "4e", 0.3736, 0.2083, 0.0584]], "relaxed_in": "r²SCAN", "starting_structure": "a calculated one from the Alexandria database"}, "values": {"band_gap_eV": 6.3, "gap_type": "indirect", "valence_top_at": "Γ", "conduction_bottom_at": "zone-boundary point k = (0.5, 0, 0)", "least_direct_gap_eV": 6.47, "least_direct_gap_at": "zone-boundary point k = (0.5, 0, 0)", "band_gap_with_spin_orbit_eV": 6.3}, "ground_state": {"method": "r²SCAN", "program": "dft", "energy_above_hull_meV_per_atom": 31, "band_gap_eV": 5.09, "magnetic_order": "none"}, "notes_on_the_results": {"notes": ["Spin–orbit coupling doesn't change the gap in r²SCAN on this structure, and so is taken not to change HSE06's."], "on_the_method": {"known_error": "In our tests on 19 crystals other than halides to which it gave over 6 eV, HSE06 missed the measured gap, mostly an edge of absorption, by 0.65 eV on average, and was usually too narrow."}}, "run_times": {"this_property": ["HSE06 single point with band energies (20 atoms, 24 k-points, bands at 5 k-points): 24 s on 16 vCPUs (AMD EPYC).", "r²SCAN+SOC single point with band energies (20 atoms, 48 k-points, with a search for the band edges over many further k-points): 17 s on 16 vCPUs (AMD EPYC).", "Together these used 11 vCPU-minutes.", "Of these, the runs added for a study of the band edges with spin–orbit coupling (methods run: r²SCAN+SOC) used 4.5 vCPU-minutes.", "A calculation may also rest on runs that weren't added for it."]}}